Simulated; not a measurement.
{"material": "Pd₃In with Co on 4 of 18 Pd sites", "family": "alloyed compounds of solder joints and wire bonds", "design": {"compound": "Pd3In", "pad_additive": "Co", "pad_percent": 20, "solder_additive": "none", "solder_percent": 40}, "formula": "Pd7Co2In3", "started_from": "a structure of the plain compound from a list of calculated crystals, which a learned potential may have relaxed", "space_group_of_that_start": "I4/mmm", "method": "r²SCAN, at 0 K, with the cell and atoms relaxed and without spin–orbit coupling", "check_against_measurements": {"summary": "For plain compounds the change of volume passed its check against diffraction, where differences between two missed by 1.6 percentage points (root mean square, 106 crystals), or 2.1 for those of Fe and Co (19). So did an additive's effect on it in alloys without Fe or Co, missing by 0.8 in 10 series. The heat was compared with calorimetry on 52 crystals, and on 11 additions, whose effects it missed by 3.7 kJ for each mole of atoms, against a bar of 2.5, and the energy above rivals is unchecked.", "properties": {"change of volume": {"bar": "missed, with an error in an additive's effect of 1.01 percentage points in alloys with Fe or Co, the only ones that missed, against a bar of 1 and 1.7 for predicting no change", "least_change_taken_as_resolved": "2.2 percentage points"}, "heat of reaction": {"bar": "missed, with an error in a change of 11 kJ for each mole of atoms, against a bar of 8 and 27 for predicting no change", "least_change_taken_as_resolved": "11.1 kJ/mol of atoms"}}}, "warnings": "The compound is in the lowest of the ordered structures that were tried, which isn't always the one that is known, and it may form only when hot or under pressure. Most measured compounds of Cu, Ni, Fe and Co give out more heat than is calculated, so a positive heat needn't mean that one doesn't form. The rivals are the elements and a list of binary compounds, calculated in the same way, with no solid solutions or ternary compounds. Phonons aren't tested.", "volume_change_on_forming_from_the_solid_elements_percent": -8.73, "heat_of_formation_kJ_per_mole_of_atoms": -33.55, "energy_above_its_rivals_kJ_per_mole_of_atoms": 10.72, "rivals_lowest_mixture_by_shares_of_the_atoms": {"Co": 0.167, "Pd2In": 0.5, "Pd3In": 0.333}, "largest_move_of_an_atom_on_relaxing_angstrom": 0.22, "largest_strain_of_the_cells_shape_percent": 4.6, "passes_the_test_of_stability": false, "test_of_stability": "On relaxing, no atom moves by over 0.6 Å and the cell's shape strains by at most 12%. The crystal also lies at most 5 kJ for each mole of atoms above its rivals, or, if the compound without additives already lies above its own rivals, at most 5 kJ more than that.", "volume_cubic_angstrom_per_atom": 15.557, "density_g_per_cm3": 10.739, "structure_before_relaxing": {"cell_angstrom": [[7.554, -2.8444, 0.0], [7.554, 2.8444, 0.0], [-7.554, 0.0, 8.5331]], "symbols": ["In", "In", "Pd", "Pd", "Co", "Pd", "Co", "Pd", "In", "In", "Pd", "Pd", "Pd", "Pd", "Pd", "Pd", "In", "In", "Pd", "Pd", "Pd", "Co", "Pd", "Co"], "fractional_positions": [[0.79118, 0.79118, 0.83333], [0.54215, 0.54215, 0.83333], [0.33333, 0.83333, 0.66667], [0.5, -0.0, 0.0], [0.25, 0.75, 0.0], [0.08333, 0.58333, 0.66667], [0.04028, 0.04028, 0.83333], [0.29305, 0.29305, 0.83333], [0.12451, 0.12451, 0.5], [0.87549, 0.87549, 0.5], [0.66667, 0.16667, 0.33333], [0.83333, 0.33333, 0.66667], [0.58333, 0.08333, 0.66667], [0.41667, 0.91667, 0.33333], [0.37361, 0.37361, 0.5], [0.62639, 0.62639, 0.5], [0.45785, 0.45785, 0.16667], [0.20882, 0.20882, 0.16667], [0.0, 0.5, 0.0], [0.16667, 0.66667, 0.33333], [0.91667, 0.41667, 0.33333], [0.75, 0.25, 0.0], [0.70695, 0.70695, 0.16667], [0.95972, 0.95972, 0.16667]]}, "structure_after_relaxing": {"cell_angstrom": [[7.2526, -2.9217, 0.0151], [7.2526, 2.9217, 0.0151], [-7.2352, 0.0, 8.7946]], "symbols": ["In", "In", "Pd", "Pd", "Co", "Pd", "Co", "Pd", "In", "In", "Pd", "Pd", "Pd", "Pd", "Pd", "Pd", "In", "In", "Pd", "Pd", "Pd", "Co", "Pd", "Co"], "fractional_positions": [[0.78349, 0.78349, 0.82219], [0.54185, 0.54185, 0.84533], [0.31692, 0.83492, 0.67372], [0.5, 0.0, 0.0], [0.21163, 0.78837, 0.0], [0.08832, 0.60548, 0.67236], [0.04675, 0.04675, 0.85152], [0.30722, 0.30722, 0.84318], [0.13806, 0.13806, 0.52241], [0.86194, 0.86194, 0.47759], [0.68308, 0.16508, 0.32628], [0.83492, 0.31692, 0.67372], [0.60548, 0.08832, 0.67236], [0.39452, 0.91168, 0.32764], [0.37048, 0.37048, 0.48744], [0.62952, 0.62952, 0.51256], [0.45815, 0.45815, 0.15467], [0.21651, 0.21651, 0.17781], [-0.0, 0.5, 0.0], [0.16508, 0.68308, 0.32628], [0.91168, 0.39452, 0.32764], [0.78837, 0.21163, 0.0], [0.69278, 0.69278, 0.15682], [0.95325, 0.95325, 0.14848]]}, "additives_sites": "One ordered arrangement, the lowest that the learned potential PET-MAD found on relaxing candidates. It also gave the starting volume.", "moments_from_a_parallel_start_bohr_magnetons": [-0.02, -0.02, 0.01, 0.0, 1.81, 0.01, 2.11, 0.04, -0.01, -0.01, 0.01, 0.01, 0.01, 0.01, -0.01, -0.01, -0.02, -0.02, 0.0, 0.01, 0.01, 1.81, 0.04, 2.11], "unused_percentage": "Where the design's additive is \"none\", nothing is added, and the percentage beside it has no effect.", "run_times": ["search of arrangements with the learned potential PET-MAD (24 atoms): 90 s on 16 vCPUs (AMD EPYC).", "r²SCAN relaxation of the cell (24 atoms): 3,357 s on 16 vCPUs (Intel Xeon).", "r²SCAN relaxation of the cell (24 atoms): 949 s on 60 vCPUs (Intel Xeon)."]}